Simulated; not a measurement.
{"formula": "K2NiVS4", "space_group": "Fddd", "property": "refractive index and optical absorption", "method": {"name": "r²SCAN by independent particles, moved to HSE06's gap, without excitons, local fields, phonons or spin–orbit coupling", "program": "dft", "known_error": "We have no test on magnets, and in our tests on 54 other crystals with direct gaps over 1.2 eV, it missed the refractive index measured below the gap by 3% on average."}, "notes": ["HSE06 can open a false gap in a magnetic chalcogenide, pnictide or intermetallic compound of V, Cr, Fe, Co or Ni that is really a metal, or make a real gap far too wide: in one of our tests three times the measured one.", "The onsets share the error of HSE06's gap. In our tests on 44 magnetic insulators of 3d metals, HSE06 missed the measured gap, mostly an edge of absorption, by 0.7 eV on average, and was usually too wide.", "Coordinates of k are in the reciprocal axes of the conventional cell.", "The remaining notes are on the crystal's structure and ground state.", "r²SCAN's large moments can open a gap in a chalcogenide or pnictide of Fe, Co or Ni that is really a metal, as FeSe is, though a real gap may also be over twice as wide.", "r²SCAN can choose the wrong magnetic order, or give one to a crystal that really has none."], "caution": "Some of these results are doubtful; see the notes after them.", "structure": {"origin_choice": 2, "cell": {"a": 5.375, "b": 12.843, "c": 22.831}, "sites": [["K", "16g", 0.125, 0.125, 0.4466], ["Ni", "8a", 0.125, 0.125, 0.125], ["V", "8b", 0.125, 0.125, 0.625], ["S", "32h", 0.114, 0.2786, 0.9291]], "relaxed_in": "r²SCAN", "starting_structure": "a guess, made by putting other elements into another crystal's structure, and relaxing or resizing it with learned potentials"}, "values": {"refractive_index_at_long_wavelengths": 2.25, "electronic_permittivity": 5.06, "refractive_index_at_589_nm": 2.69, "refractive_index_at_589_nm_by_polarisation": {"along a": 2.98, "along b": 2.88, "along c": 2.28}, "birefringence_at_long_wavelengths": 0.418, "birefringence_at_589_nm": 0.697, "abbe_number": null, "onset_of_direct_absorption_at_1_per_μm_eV": 2.03, "onset_above_band_gap_eV": 0.09, "onset_of_direct_absorption_at_10_per_μm_eV": 2.09, "direct_absorption_at_589_nm_per_μm": 13, "efficiency_of_an_ideal_solar_cell_0.5_μm_thick_by_direct_absorption_percent": 18.6}, "ground_state": {"method": "r²SCAN", "program": "dft", "energy_above_hull_meV_per_atom": 0, "magnetic_order": "ferromagnetic", "kind_of_order_is_decided_in_this_method": false}, "notes_on_the_results": {"notes": ["Every transition is moved up by 1.52 eV, which makes the least direct gap 2.03 eV, as in HSE06. The band gap in HSE06 is 1.95 eV, and without phonons nothing is absorbed between the two.", "The transition across r²SCAN's least direct gap, at the zone-boundary point k = (0.5, 0.5, 0.5), is forbidden or nearly so: its Kane energy 2|p|²/m is under 0.01 eV. The first transition at that point whose mean Kane energy is 1 eV or more lies 2.76 eV higher. But absorption is strong just above that gap, so the transition across the least direct gap doesn't describe the edge.", "The polarisations' onsets lie close together: their spread, from where one reaches 1 per μm to where all do, is 0.04 eV.", "Up to 9 eV, the mean ε₂, smoothed by 0.1 eV, has 5 peaks, of which the lowest in energy and the most prominent are 1.5 at 2.1 eV, 5.2 at 3.8 eV, 6.2 at 4.5 eV and 5.6 at 6.6 eV.", "Light of 589 nm lies above the direct gap, so the index there is the real part of a complex one, which we haven't tested and which can change fast with the wavelength. The mean index doesn't rise from 656 nm to 486, where it is 2.48 and 2.39, so it has no Abbe number.", "Sunlight (AM1.5G) offers 15.8 mA/cm² above the band gap of 1.95 eV, of which a film 500 nm thick on a mirror, with no reflection at its front, absorbs 12.3 by direct transitions. With only the radiative loss of a perfect absorber with that gap, a film's efficiency would be 18.6%. That is as uncertain as the absorption near the edge.", "The shift exceeds the gap that it corrects, so the strength of the absorption near the edge is uncertain. Where that absorption is strong, the index is uncertain too, even at long wavelengths. In a magnet one shift for all transitions is crude, and those within an ion's own shell, which colour many such crystals, are missing. Its magnetic order, with its orbitals, has less symmetry than the given structure, and so adds to any difference between polarisations. Domains, or warmth, would average that part out.", "The order of its spins splits polarisations that the given structure makes alike, so the spread of the onsets is unsure, and the birefringence may owe something to that order.", "The remaining notes are on the crystal's structure and ground state.", "The magnetic order is undecided, since the lowest states are too close to rank with confidence.", "A distortion to a lower symmetry shifts atoms by up to 0.05 Å, which is averaged out in the structure that is given."]}, "run_times": {"this_property": ["HSE06 single point with band energies (16 atoms, 24 k-points, bands at 5 k-points, spin-polarised): 2.0 min on 16 vCPUs (Intel Xeon).", "r²SCAN single point with independent-particle optics (16 atoms, 120 k-points, 60-point k-mesh for the optics, 167 bands, k·p interpolation between the k-points, spin-polarised): 88 s on 16 vCPUs (Intel Xeon).", "r²SCAN single point with independent-particle optics (16 atoms, 120 k-points, 1 k-point for the optics, 44 empty bands, spin-polarised): 44 s on 16 vCPUs (AMD EPYC).", "Together these used 67 vCPU-minutes."]}}